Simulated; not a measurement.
{"formula": "Ba3Au3Zn8", "space_group": "C2/m", "property": "orbital make-up of the electronic states", "method": {"name": "r²SCAN, with Löwdin's projections of the states", "program": "our DFT code", "known_error": "In our tests on 61 crystals, our DFT code and VASP agreed within 0.05 eV on a centre and 1 point on a share nine times in ten, but another choice of orbitals often changes a share by 10 to 60% of itself, and typically moves a centre by 0.1 eV, or by 0.3 for an early metal's d and 0.7 for a metal's p."}, "notes": ["Our DFT code projects the states on free atoms' orbitals, made orthogonal by Löwdin's method, and our own script averages over energy, so counts and shares are approximate.", "A shell's centre is the mean energy of the middle 80% of its filled states, over all its element's atoms, and its marks are the means around their 10% and 90% points. Its count includes its share of the bonds, so a formally empty shell has one too.", "In our tests against measurement (in arXiv:1505.05245 and arXiv:2007.11150), r²SCAN put the d states of Zn and Cd 1.6 to 3.2 eV too high.", "Energies are from the Fermi level, and states are counted down to −12 eV, or −17 for Ba 5p and Zn 3d. A shell may have gaps between its marks, so its centre is a mean and needn't be a level. Weight in a distant band can pull a mark far out, and the centre too.", "Densities of states are of both spins, and are converged to about 5%, except beside narrow peaks and in dips. Those at the Fermi level are averaged over about 0.1 eV, so beside a steep edge they take in its tail.", "The empty d shell of Ba is projected on for the shares, and not for the counts.", "The d shell of Ba is wide enough to take in part of the neighbours' states, so its weight at the Fermi level can be too high.", "These states are calculated without spin–orbit coupling, which would split Au 5d and Ba 5p."], "caution": "Some of these results are doubtful; see the notes after them.", "values": {"filled_shells": {"Ba 5p": {"electrons_per_atom": 6.0, "centre_eV": -13.82, "lower_mark_eV": -14.0, "upper_mark_eV": -13.5}, "Au 5d": {"electrons_per_atom": 9.8, "centre_eV": -4.81, "lower_mark_eV": -6.1, "upper_mark_eV": -4.1}, "Zn 3d": {"electrons_per_atom": 10.0, "centre_eV": -7.51, "lower_mark_eV": -7.9, "upper_mark_eV": -7.1}}, "states_at_the_fermi_level_per_eV_per_atom": 0.36, "mean_states_per_eV_per_atom_in_ranges_from_the_fermi_level": {"−1.5 to 0 eV": 0.36, "−0.3 to 0 eV": 0.39, "0 to 0.3 eV": 0.43, "0 to 1.5 eV": 0.48}, "shares_at_the_fermi_level_percent": {"Ba 5d": 35, "Au 5d": 3, "Zn 3d": 1, "the rest": 61}, "states_at_the_fermi_level_per_eV_per_atom_of_its_element": {"Ba 5d": 0.58, "Au 5d": 0.046, "Zn 3d": 0.004}}, "structure": {"cell": {"a": 17.855, "b": 4.476, "c": 9.363, "beta": 121.14}, "sites": [["Ba", "2a", 0, 0, 0], ["Ba", "4i", 0.2814, 0, 0.291], ["Au", "2c", 0, 0, 0.5], ["Au", "4i", 0.3665, 0, 0.7262], ["Zn", "4i", 0.1109, 0, 0.4011], ["Zn", "4i", 0.1147, 0, 0.8206], ["Zn", "4i", 0.3579, 0, 0.0133], ["Zn", "4i", 0.4953, 0, 0.3287]], "relaxed_in": "r²SCAN", "starting_structure": "a calculated one from the Alexandria database"}, "ground_state": {"method": "r²SCAN", "program": "our DFT code", "energy_above_hull_meV_per_atom": 83, "magnetic_order": "none"}, "notes_on_the_results": {"notes": ["Within 1.5 eV of the Fermi level the density of states, per eV and atom and averaged over about 0.1 eV, is highest (0.55) at +1.35 eV. Within 1.5 eV of the Fermi level it is lowest (0.26) at the lower end of that range.", "The rest of the states lies in shells that aren't named, such as most elements' outer s, or in no orbital, as between the atoms. At the Fermi level it is so large that the named shells are a poor description. Most metals' empty p shells aren't projected on, so their neighbours' counts and shares take in part of that weight."]}, "run_times": {"this_property": ["Our DFT code, r²SCAN single point with density of states, 2 runs (14 atoms, 9×9×9 k-mesh, 16×16×16 k-mesh for the density of states): 8.0 to 31 min each on 16 vCPUs (Intel Xeon).", "Of these, the runs added for the analysis of the shells (methods run: r²SCAN) used 8.3 vCPU-hours.", "Of these, the runs added for the analysis of the Fermi level (methods run: r²SCAN) used 2.1 vCPU-hours.", "A calculation may also rest on runs that weren't added for it."]}}